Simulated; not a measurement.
{"reaction": "Ru(EtCp)2 + H2 → Ru(EtCp)H + EtCpH", "what": "Exchange of EtCp in bis(ethylcyclopentadienyl)ruthenium with H2, in the gas", "ligands": {"EtCp": "ethylcyclopentadienyl"}, "about": "Each species is calculated as one uncharged molecule in vacuum, in its lowest form found, whatever its form in a real solid, liquid or vapour. Molecules are chosen to fill series, and some have never been made.", "series": ["Exchange of EtCp in M(EtCp)2 with H2, in the gas", "Exchange of X in RuX2 with H2, in the gas", "Exchange of EtCp in Ru(EtCp)2 with a co-reactant, in the gas"], "method": {"program": "The DFT code, in Gaussian basis sets, with all electrons and scalar relativity (X2C).", "structures": "Shapes, conformers and spins were searched with the learned potential OrbMol-v2. The lowest few of each spin were then relaxed in PBE0-D3(BJ), which also gave the harmonic vibrations. That used x2c-TZVPPall on C and H, and the energies' basis on other atoms.", "energies": "Single points on those structures, each with a search for lower electronic states, in x2c-TZVPPall (quadruple zeta from K on) with added diffuse functions, and with no counterpoise correction. Open shells are unrestricted, and so is a singlet where that lowers it. Each species has the spin that is lowest in ωB97M-V, which is the main method. ωB97M(2) is a double hybrid. Its second-order term can fail badly for a partly filled d shell, above all in the first row.", "CCSD(T)": "On restricted Hartree–Fock orbitals, in x2c-TZVPPall, plus MP2's change on going to x2c-QZVPPall with added diffuse functions. Hf to Hg instead have cc-pwCVTZ-PP and cc-pwCVQZ-PP, with core potentials. The valence is correlated, with any shells just under it, and the rest is frozen. It isn't extrapolated to a complete basis.", "thermal_terms": "An ideal gas at 1 bar, of rigid rotors with PBE0-D3(BJ)'s unscaled harmonic vibrations. The entropy of modes under about 100 cm⁻¹ is damped by Grimme's formula. Only one conformer counts, so entropies and free energies of floppy molecules are rough. All the methods share these terms, and the spin–orbit shift.", "charges_and_bond_orders": "Intrinsic charges and spin populations come from the DFT code's own form of intrinsic atomic orbitals, and bond orders are Wiberg–Mayer indices in similar orbitals.", "spin_orbit_coupling": "Its shift is that of self-consistent two-component PBE0, in a triple-zeta basis with spin–orbit core potentials on heavy atoms. A light degenerate radical has its first-order lowering instead, and a free F, Cl or Br atom has its hydride's shift plus that lowering (an atom's from the DFT code's built-in PBE atom)."}, "check_against_measurements": "This reaction counts as unchecked, as the check had too few cases like it. On 30 measured exchange enthalpies (nearly all the mean, per ligand, of replacing all of a centre's halides, methyls or hydrides with HF or water), ωB97M-V is off by a mean of 5 kJ/mol (11%), and passes the marks that were set beforehand.", "check_of_the_search": "Of 139 random reactions that were searched again, with 2.5 times the effort and other random starts, 0 of 263 species and 2 of 32 saddles came out over 4 kJ/mol lower. The largest fall in a barrier was 41 kJ/mol (13%). The reaction enthalpies moved by a mean of 0.1 kJ/mol (0.04%). That leaves out 1 whose repeat hadn't ended.", "doubts": ["Some of these results are doubtful; see the notes after them."], "products_less_reactants": {"enthalpy_at_298_K_kJ_per_mol": {"ωB97M-V": 356.0, "PBE0-D3(BJ)": 354.1, "r²SCAN-D4": 353.2, "ωB97M(2)": 391.2, "CCSD(T)": 374.3}, "agreement": "The 5 values agree on its sign. They span 38 kJ/mol, or 11% of ωB97M-V's.", "its_parts_kJ_per_mol": {"ωB97M-V electronic energy": 351.6, "spin–orbit shift": -0.7, "PBE0-D3(BJ) zero-point energy": 8.9, "heating to 298 K": -3.8}, "PBE0-D3(BJ)_entropy_at_298_K_J_per_mol_K": 105, "ωB97M-V_Gibbs_energy_at_1_bar_kJ_per_mol": {"298 K": 325, "500 K": 304, "700 K": 284}, "D3(BJ)_dispersion's_part_of_PBE0's_value_kJ_per_mol": 24.6}, "barrier": {"path": "One step, in the reactant's spin, in which one molecule of the co-reactant binds to the centre, and passes a hydrogen to the leaving ligand's donor atom. No other mechanism was searched, and one may be faster. Oxidative addition followed by reductive elimination, a common path on a centre with d electrons to spare, wasn't searched.", "search": "It's the lowest found in 40 tries with the learned potential OrbMol-v2, refined in PBE0-D3(BJ). Only the potential's own saddle, which lies close by, was followed downhill to both sides.", "check_against_measurements": "This kind of step is unchecked, as the check had no such case. A check on 9 measured activation energies (of β-hydride elimination from alkyls of B, Al and Ga, and of the decay of SiH4, Si2H6 and GeH4) missed its marks, as only 5 gave a saddle in PBE0. With ωB97M-V added for such saddles, 9 of the same cases give one, and ωB97M-V is off by a mean of 10 kJ/mol (6.3%), and most on Si2H6, whose saddle lies under its products. Its changes between like molecules are 83% off, and too few are clear for a verdict.", "notes": ["In enthalpy the saddle lies below the separate products, so parting those takes more than this barrier."], "from_the_separate_reactants_to_the_saddle_without_tunnelling": {"enthalpy_at_298_K_kJ_per_mol": {"ωB97M-V": 288.4, "PBE0-D3(BJ)": 268.7, "r²SCAN-D4": 258.4, "ωB97M(2)": 296.3, "CCSD(T)": 291.3}, "agreement": "The 5 values agree on its sign. They span 38 kJ/mol, or 13% of ωB97M-V's.", "its_parts_kJ_per_mol": {"ωB97M-V electronic energy": 292.2, "spin–orbit shift": -0.4, "PBE0-D3(BJ) zero-point energy": 1.8, "heating to 298 K": -5.2}, "PBE0-D3(BJ)_entropy_at_298_K_J_per_mol_K": -98, "ωB97M-V_Gibbs_energy_at_1_bar_kJ_per_mol": {"298 K": 318, "500 K": 339, "700 K": 361}, "D3(BJ)_dispersion's_part_of_PBE0's_value_kJ_per_mol": -4.1}, "saddle_in_PBE0-D3(BJ)": {"imaginary_wavenumber_cm⁻¹": 1404, "breaking": [{"bond": "H–H", "length_Å": 1.252, "order": 0.22}, {"bond": "Ru–C", "length_Å": 2.976, "order": 0.07}], "forming": [{"bond": "C–H", "length_Å": 1.298, "order": 0.47}, {"bond": "Ru–H", "length_Å": 1.678, "order": 0.52}], "moving_hydrogen's_intrinsic_charge_e": 0.21, "centre's_intrinsic_charge_e": 0.5, "atoms_Å": "Ru 0.000 0.000 0.000; C 2.143 -0.262 0.478; C 1.348 -1.057 1.339; C 1.380 -1.051 2.830; C 2.387 -2.056 3.379; C 0.591 -1.961 0.519; C 0.928 -1.719 -0.848; C 1.850 -0.636 -0.867; H 2.822 0.519 0.787; H 1.632 -0.048 3.183; H 0.384 -1.280 3.216; H 2.142 -3.069 3.054; H 2.398 -2.043 4.470; H 3.395 -1.831 3.026; H -0.086 -2.718 0.886; H 0.539 -2.239 -1.709; H 2.272 -0.186 -1.754; C -2.435 1.660 0.411; C -1.306 1.541 1.369; C -1.474 1.205 2.810; C -2.307 -0.045 3.056; C -0.183 2.089 0.742; C -0.544 2.431 -0.605; C -1.930 2.322 -0.735; H -3.473 1.631 0.715; H -0.490 1.096 3.270; H -1.956 2.058 3.306; H -1.860 -0.905 2.555; H -3.320 0.070 2.666; H -2.385 -0.260 4.124; H 0.758 2.307 1.225; H 0.126 2.849 -1.341; H -2.488 2.504 -1.642; H -1.446 -0.292 -0.800; H -2.085 0.513 -0.085"}}, "rates": {"method": "Transition-state theory for this one path, with no tunnelling or recrossing, for a free precursor molecule in 100 Pa of the co-reactant. It's capped where the step or its reverse would outrun the collisions of hard spheres 5 Å across. Oxidative addition followed by reductive elimination, a common path on a centre with d electrons to spare, wasn't searched. It's the forward rate alone, in the high-pressure limit, so a small molecule at a reactor's pressure can be far slower, and a surface far faster. The rates aren't checked against measurements, and an error of 10 kJ/mol changes one 8-fold at 300 °C. The methods share their entropies, whose error can be tenfold too, and isn't in the spread.", "200 °C": {"log10_of_the_rate_per_s": {"ωB97M-V": -27.1, "PBE0-D3(BJ)": -26.9, "r²SCAN-D4": -26.8, "ωB97M(2)": -31.0, "CCSD(T)": -29.2}, "spread_across_methods_in_powers_of_ten": 4.2, "in_ωB97M-V": {"set_by": "the products' parting", "ΔH_kJ_per_mol": 353, "log10_of_the_prefactor_of_exp(−ΔH/RT)_per_s": 11.8}}, "300 °C": {"log10_of_the_rate_per_s": {"ωB97M-V": -21.5, "PBE0-D3(BJ)": -20.2, "r²SCAN-D4": -20.1, "ωB97M(2)": -23.6, "CCSD(T)": -22.0}, "spread_across_methods_in_powers_of_ten": 3.5, "in_ωB97M-V": {"set_by": "the saddle", "ΔH_kJ_per_mol": 286, "log10_of_the_prefactor_of_exp(−ΔH/RT)_per_s": 4.5}}, "400 °C": {"log10_of_the_rate_per_s": {"ωB97M-V": -17.6, "PBE0-D3(BJ)": -16.1, "r²SCAN-D4": -15.4, "ωB97M(2)": -18.4, "CCSD(T)": -17.8}, "spread_across_methods_in_powers_of_ten": 3.0, "in_ωB97M-V": {"set_by": "the saddle", "ΔH_kJ_per_mol": 286, "log10_of_the_prefactor_of_exp(−ΔH/RT)_per_s": 4.6}}}, "species": [{"species": "Ru(EtCp)2", "name": "bis(ethylcyclopentadienyl)ruthenium", "formula": "C14H18Ru", "spin": "singlet", "spins_tried": ["singlet", "triplet", "quintet"], "starts_relaxed": {"by the learned potential": 54, "by DFT, until clearly higher": 5}, "in_PBE0-D3(BJ)": {"bonds_to_the_centre": [{"ligand": "EtCp", "count": 2, "binds": "by 5 of its 5 possible donor atoms", "distances_Å": {"Ru–C": [2.169, 2.17, 2.171, 2.172, 2.181]}, "sum_of_those_bonds'_orders": 1.71, "ligand's_intrinsic_charge_e": -0.29}], "angles_degrees": {"EtCp–Ru–EtCp": [180]}, "centre's_charge_e": {"intrinsic": 0.57, "Bader": 0.61}, "dipole_moment_D": 0.52, "highest_filled_level_eV": -5.86, "orbital_gap_eV": 5.69, "zero_point_energy_kJ_per_mol": 742.2, "entropy_at_298_K_J_per_mol_K": 488, "strongest_harmonic_infrared_bands_[cm⁻¹,km/mol]": [[428, 24], [825, 49], [3027, 69], [3053, 46], [3128, 109]], "atoms_Å": "Ru 0.000 0.000 0.000; C 2.101 -0.539 0.054; C 1.407 -1.304 1.040; C 1.690 -1.350 2.506; C 2.319 -0.083 3.059; C 0.441 -2.095 0.348; C 0.542 -1.825 -1.046; C 1.571 -0.860 -1.227; H 2.897 0.163 0.246; H 0.759 -1.564 3.038; H 2.354 -2.199 2.707; H 3.302 0.098 2.621; H 2.449 -0.151 4.140; H 1.694 0.785 2.840; H -0.244 -2.790 0.809; H -0.054 -2.273 -1.825; H 1.894 -0.444 -2.169; C -2.095 0.506 0.251; C -1.359 1.044 1.350; C -1.585 0.773 2.802; C -2.197 -0.586 3.094; C -0.418 1.969 0.807; C -0.575 2.004 -0.608; C -1.615 1.096 -0.952; H -2.886 -0.224 0.319; H -0.633 0.873 3.330; H -2.237 1.557 3.206; H -1.585 -1.383 2.670; H -3.197 -0.672 2.666; H -2.284 -0.751 4.169; H 0.287 2.553 1.379; H -0.008 2.612 -1.295; H -1.976 0.891 -1.947"}}, {"species": "H2", "name": "hydrogen", "formula": "H2", "smiles": "[H][H]", "spin": "singlet"}, {"species": "Ru(EtCp)H", "name": "(ethylcyclopentadienyl)hydridoruthenium", "formula": "C7H10Ru", "spin": "singlet", "spins_tried": ["singlet", "triplet", "quintet"], "starts_relaxed": {"by the learned potential": 46, "by DFT, until clearly higher": 6}, "in_PBE0-D3(BJ)": {"bonds_to_the_centre": [{"ligand": "EtCp", "count": 1, "binds": "by 5 of its 5 possible donor atoms", "distances_Å": {"Ru–C": [2.069, 2.074, 2.097, 2.139, 2.218]}, "sum_of_those_bonds'_orders": 2.43, "ligand's_intrinsic_charge_e": -0.1}, {"ligand": "H", "count": 1, "distances_Å": {"Ru–H": 1.666}, "bond_order": 0.71, "relaxed_force_constant_N_per_m": 187, "ligand's_intrinsic_charge_e": -0.34}], "angles_degrees": {"EtCp–Ru–H": [134]}, "centre's_charge_e": {"intrinsic": 0.44, "Bader": 0.54}, "dipole_moment_D": 1.92, "highest_filled_level_eV": -5.63, "orbital_gap_eV": 3.96, "zero_point_energy_kJ_per_mol": 385.2, "entropy_at_298_K_J_per_mol_K": 384, "strongest_harmonic_infrared_bands_[cm⁻¹,km/mol]": [[585, 29], [661, 32], [822, 53], [1846, 401], [3124, 29]], "atoms_Å": "Ru 0.000 0.000 0.000; C -0.316 2.008 -0.389; C -0.602 1.721 0.988; C 0.011 2.332 2.202; C 1.426 2.843 2.005; C -1.686 0.772 0.980; C -2.119 0.548 -0.359; C -1.241 1.263 -1.200; H 0.445 2.678 -0.757; H -0.010 1.591 3.006; H -0.637 3.155 2.529; H 1.825 3.243 2.938; H 1.460 3.644 1.263; H 2.074 2.036 1.662; H -2.119 0.328 1.865; H -2.911 -0.114 -0.673; H -1.252 1.250 -2.280; H 1.573 -0.099 0.540"}}, {"species": "EtCpH", "name": "1-ethylcyclopentadiene", "formula": "C7H10", "smiles": "CCC1=CC=CC1", "spin": "singlet"}], "notes_on_the_results": {"doubts": ["The reaction energy by ωB97M(2) lies 35 kJ/mol outside the range of ωB97M-V, PBE0-D3(BJ) and r²SCAN-D4. Either side may be wrong, as where one determinant describes a species badly."]}, "run_times": ["search over shapes, conformers and spins, with the learned potential OrbMol-v2, 4 runs (2 to 33 atoms): 10 to 311 s each on 4 vCPUs (AMD EPYC).", "PBE0-D3(BJ) relaxations and vibrations, in the DFT code (33 atoms): 688 s on 16 vCPUs (AMD EPYC).", "single points in four functionals, with PBE0's charges and bond orders, in the DFT code, 2 runs (33 to 35 atoms): 312 to 621 s each on 16 vCPUs (AMD EPYC).", "PBE0-D3(BJ) relaxations and vibrations, in the DFT code (2 atoms): 3 s on 4 vCPUs (AMD EPYC).", "single points in four functionals, with PBE0's charges and bond orders, in the DFT code (2 atoms): 10 s on 4 vCPUs (AMD EPYC).", "PBE0-D3(BJ) relaxations and vibrations, in the DFT code, 2 runs (17 to 18 atoms): 26 to 688 s each on 8 vCPUs (AMD EPYC).", "single points in four functionals, with PBE0's charges and bond orders, in the DFT code, 2 runs (17 to 18 atoms): 40 to 541 s each on 8 vCPUs (AMD EPYC).", "PBE0 single points without and with spin–orbit coupling, in the DFT code, 2 runs (33 to 35 atoms): 17 to 45 s each on 16 vCPUs (AMD EPYC).", "CCSD(T) in a triple-zeta basis, and MP2 in a quadruple-zeta one, in the DFT code, 2 runs (33 to 35 atoms): 142 to 173 s each on one H200.", "PBE0 single points without and with spin–orbit coupling, in the DFT code, 2 runs (2 to 17 atoms): 3 to 6 s each on 4 vCPUs (AMD EPYC).", "CCSD(T) in a triple-zeta basis, and MP2 in a quadruple-zeta one, in the DFT code (2 atoms): 3 s on 4 vCPUs (AMD EPYC).", "PBE0 single points without and with spin–orbit coupling, in the DFT code (18 atoms): 34 s on 8 vCPUs (AMD EPYC).", "CCSD(T) in a triple-zeta basis, and MP2 in a quadruple-zeta one, in the DFT code, 2 runs (17 to 18 atoms): 94 to 500 s each on 16 vCPUs (AMD EPYC).", "search for the saddle point, with the learned potential OrbMol-v2 (35 atoms): 1,813 s on 4 vCPUs (AMD EPYC).", "PBE0-D3(BJ) saddle search and vibrations, in the DFT code (35 atoms): 537 s on 16 vCPUs (AMD EPYC)."]}